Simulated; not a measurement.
{"formula": "La2Au3ZnSn4", "space_group": "P-4m2", "property": "Mössbauer parameters", "of": {"nucleus": "197Au"}, "method": {"name": "r²SCAN", "program": "dft", "known_error": "Those of linear gold(I) were 11 to 38% too small, and those of square-planar gold(III) up to 1.9 mm/s off, most of all where the measured one is near zero."}, "notes": ["Spin–orbit coupling is left out, which can move the gradients at and beside Au and Sn. In our tests it moved some heavy elements' by next to nothing, and Bi's in Bi₂Se₃ by over half.", "The line was fitted to shifts from −1.47 to +2.45 mm/s, so one outside that range may be further off."], "structure": {"cell": {"a": 4.575, "c": 11.535}, "sites": [["La", "2g", 0, 0.5, 0.2377], ["Au", "1a", 0, 0, 0], ["Au", "2g", 0, 0.5, 0.6412], ["Zn", "1b", 0.5, 0.5, 0], ["Sn", "1c", 0.5, 0.5, 0.5], ["Sn", "1d", 0, 0, 0.5], ["Sn", "2g", 0, 0.5, 0.8701]], "relaxed_in": "r²SCAN", "starting_structure": "a calculated one from the Alexandria database"}, "values": {"sites": {"Au1": {"isomer_shift_mm_per_s": null, "quadrupole_splitting_mm_per_s": -1.58, "Vzz_1e21_V_per_m2": -14.9, "asymmetry": 0, "Vzz_axis": "along c"}, "Au2": {"isomer_shift_mm_per_s": null, "quadrupole_splitting_mm_per_s": -0.84, "Vzz_1e21_V_per_m2": -7.92, "asymmetry": 0.06, "Vzz_axis": "along c (towards a neighbouring Sn)"}}}, "ground_state": {"method": "r²SCAN", "program": "dft", "energy_above_hull_meV_per_atom": 10, "magnetic_order": "none"}, "notes_on_the_results": {"notes": ["The parameters are for atoms at rest. Velocities are for the γ ray of 77.3 keV. The splitting has the sign of eQVzz, for the ground level's tabulated quadrupole moment Q of +547 mb (Stone, IAEA, INDC(NDS)-0833, 2021). A site's number counts its element's sites in the structure's order.", "At Au1 the isomer shift comes out as +2.42 mm/s.", "At Au2 the isomer shift comes out as +3.04 mm/s.", "By Löwdin's projections in the DFT code, Au1's d orbitals hold 9.65 electrons, and dxy + dx²−y² − (dxz + dyz)/2 − dz² is +0.03, with z along the axis of Vzz; Au2's d orbitals hold 9.61 electrons, and dxy + dx²−y² − (dxz + dyz)/2 − dz² is +0.01, with z along the axis of Vzz. These counts move charge from anions to cations, so they compare only between sites with like neighbours, and to about 0.03 electron. A positive imbalance makes Vzz more positive, but uneven p orbitals, which aren't counted, often outweigh it.", "The isomer shift is against a source in Pt, from the density at the nucleus by a straight line that is fitted to the measured shifts of 12 sites. It misses those by nearly a fifth of their range, so the shift isn't given as a value."]}, "run_times": {"this_property": ["r²SCAN single point with electric field gradients (10 atoms, 1,620 k-points): 4.7 min on 4 vCPUs (Intel Xeon).", "r²SCAN single point with electric field gradients on a coarser k-mesh as a check (10 atoms, 768 k-points): 48 s on 4 vCPUs (Intel Xeon).", "r²SCAN single point (10 atoms, 384 k-points): 56 s on 4 vCPUs (AMD EPYC).", "Together these used 26 vCPU-minutes."]}}